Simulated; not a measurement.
{"formula": "La3WN5", "space_group": "I4/mcm", "property": "elastic stiffness", "method": {"name": "r²SCAN, from the stresses under strains of about 1% with the atoms relaxed, at 0 K", "program": "dft", "known_error": "In our tests of r²SCAN on semiconductors and insulators without moments, the bulk modulus was typically 6% from the measured one (167 crystals), and the shear modulus 4%, mostly too high (57)."}, "notes": ["The constants are the independent ones, in Voigt's notation, with x along a and y in the plane of a and b.", "The first three moduli are a polycrystal's, as Hill's means of Reuss's and Voigt's bounds, and they give the sound speeds and the Debye temperature. The hydrostatic bulk modulus is a single crystal's, in the limit of zero pressure. The minimum conductivity is Cahill's estimate of what vibrations alone would carry in the same solid fully disordered, at high temperature, and isn't the crystal's.", "An elastically stable crystal can still have unstable vibrations.", "The values leave out spin–orbit coupling."], "caution": "The crystal's structure or ground state is in some doubt; see the notes after the results.", "values": {"bulk_modulus_GPa": 128, "shear_modulus_GPa": 66.6, "young_modulus_GPa": 170, "poisson_ratio": 0.28, "elastically_stable": true, "elastic_constants_GPa": {"C11": 207, "C12": 62.6, "C13": 95.4, "C33": 245, "C44": 76.8, "C66": 49.8}, "density_g_per_cm3": 7.82, "hydrostatic_bulk_modulus_GPa": 127, "bulk_modulus_bounds_GPa": [127, 129], "shear_modulus_bounds_GPa": [65.6, 67.7], "universal_anisotropy_index": 0.18, "bulk_over_shear_modulus": 1.92, "young_moduli_along_x_y_z_GPa": [166, 166, 177], "linear_compressibilities_along_x_y_z_per_TPa": [3.13, 3.13, 1.65], "longitudinal_sound_speed_km_per_s": 5.27, "transverse_sound_speed_km_per_s": 2.92, "mean_sound_speed_km_per_s": 3.25, "debye_temperature_K": 386, "minimum_lattice_thermal_conductivity_W_per_m_K": 0.98}, "structure": {"cell": {"a": 6.953, "c": 11.781}, "sites": [["La", "4a", 0, 0, 0.25], ["La", "8h", 0.1793, 0.6793, 0], ["W", "4b", 0, 0.5, 0.25], ["N", "4c", 0, 0, 0], ["N", "16l", 0.1493, 0.6493, 0.3462]], "relaxed_in": "r²SCAN", "starting_structure": "a calculated one from the Open Quantum Materials Database"}, "ground_state": {"method": "r²SCAN", "program": "dft", "energy_above_hull_meV_per_atom": 26, "magnetic_order": "none"}, "notes_on_the_results": {"notes": ["The remaining notes are on the crystal's structure and ground state.", "The crystal lies 26 meV per atom above another structure of this formula, one from our own calculations in space group P6_3mc.", "At its size, the gap in r²SCAN is typically 20 to 40% too narrow, by our tests, and can be under half the real one."]}, "run_times": {"this_property": ["r²SCAN relaxation in a fixed cell for the elastic constants, 5 runs (18 atoms, 75 k-points): from 10 s (2 steps) to 25 s (6 steps) on 16 vCPUs (AMD EPYC), summing to 91 s."]}}